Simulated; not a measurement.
{"formula": "La2PdGe3", "space_group": "Imm2", "property": "plasma frequency and Fermi velocity", "method": {"name": "r²SCAN", "program": "The DFT code and BoltzTraP2 26.3.1", "known_error": "In our tests on 28 metals, its plasma frequencies missed the measured ones by 13% in the median and were mostly too high, most of all in the magnets Fe and FeSn, at 1.7 and 2.6 times the measured."}, "notes": ["BoltzTraP2 interpolated the bands from 627 irreducible k-points. The sums over the Fermi surface are at 300 K, without spin–orbit coupling. The plasma frequency is Drude's, unscreened. All electrons are taken to have one mean free path λ, which isn't calculated. Correlations that make electrons heavier are left out."], "values": {"plasma_frequency_eV": 3.05, "rms_fermi_velocity_1e5_m_per_s": 4.67, "resistivity_times_mean_free_path_1e-16_ohm_m2": 27.5, "lowest_plasma_frequency_eV": 2.9, "highest_plasma_frequency_eV": 3.13, "resistivity_times_mean_free_path_along_best_axis_1e-16_ohm_m2": 25.7, "resistivity_times_mean_free_path_along_worst_axis_1e-16_ohm_m2": 29.1}, "structure": {"cell": {"a": 4.245, "b": 4.41, "c": 14.885}, "sites": [["La", "2a", 0, 0, 0], ["La", "2b", 0, 0.5, 0.2518], ["Pd", "2a", 0, 0, 0.5856], ["Ge", "2a", 0, 0, 0.4206], ["Ge", "2b", 0, 0.5, 0.6631], ["Ge", "2b", 0, 0.5, 0.8294]], "relaxed_in": "r²SCAN", "starting_structure": "a calculated one, made by putting other elements into a structure from the Materials Project or the Crystallography Open Database and relaxing it with the learned potential PET-OMat"}, "ground_state": {"method": "r²SCAN", "program": "dft", "energy_above_hull_meV_per_atom": 28, "magnetic_order": "none"}, "notes_on_the_results": {"notes": ["The plasma frequency is 3.13 eV along a, 3.10 along b and 2.90 along c, with a root mean square of 3.05. On their own k-mesh, these sums have 0.38 states per eV and atom at the Fermi level.", "The resistivity times λ is 25.7 × 10⁻¹⁶ Ω m² along b, 28.0 along a and 29.1 along c, with a harmonic mean of 27.5.", "The remaining notes are on the crystal's structure and ground state.", "The crystal lies 28 meV per atom above another structure of this formula, one from Alexandria in space group Fmmm."]}, "run_times": {"this_property": ["r²SCAN single point with band energies (6 atoms, 336 k-points, bands at 98 k-points): 23 s on 4 vCPUs (AMD EPYC).", "r²SCAN single point with band energies, 4 runs (6 atoms, 336 k-points): from 15 s (bands at 278 k-points) to 27 s (bands at 627 k-points) on 16 vCPUs (AMD EPYC), summing to 87 s.", "BoltzTraP2, band interpolation and Boltzmann transport, 3 runs (6 atoms, 3 bands): from 6 s (98 irreducible k-points) to 7 s (627 irreducible k-points) on 4 vCPUs (AMD EPYC), summing to 20 s.", "Together these used 26 vCPU-minutes."]}}